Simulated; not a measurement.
{"material": "amorphous Hf₈₄Mg₁₆ oxide", "nominal_atomic_percent": {"Hf": 29.58, "Mg": 5.63, "O": 64.79}, "how_its_cells_were_made": "The learned potential PET-MAD-S 1.6 cooled 6 melts of about 100 atoms (starting temperature 4300 to 4500 K) at 94 to 290 K/ps, with its pressure corrected to DFT's, to 45% of their starting temperature, and then to 300 K in a few ps. VASP, in r²SCAN+rVV10 without spin, then relaxed each glass's atoms and volume at 0 K. Springs kept the hot anions from pairing. So fast a quench leaves more disorder than a real glass has, and the composition may really crystallise or unmix.", "cell": "Number 6 of 6. One cell's values scatter about the glass's.", "atoms_in_the_cell": {"Hf": 29, "Mg": 6, "O": 64}, "structure": {"method": "A learned potential's quench, last relaxed in r²SCAN+rVV10 by our DFT code.", "cubic_cell_side_angstrom": 10.655, "positions_angstrom": {"Hf": [[8.66, 5.41, 5.44], [1.38, 4.89, 5.92], [4.58, 8.51, 10.11], [1.38, 9.59, 1.25], [3.42, 1.97, 6.82], [10.26, 1.78, 0.81], [6.98, 6.58, 7.92], [6.52, 6.83, 2.36], [0.87, 9.66, 5.66], [3.35, 6.21, 3.29], [10.63, 7.43, 8.04], [3.91, 9.41, 4.25], [8.17, 9.09, 5.17], [7.93, 3.76, 2.67], [7.42, 4.05, 10.08], [2.0, 5.91, 0.34], [5.66, 9.9, 7.49], [10.33, 2.94, 8.08], [9.47, 10.52, 8.09], [3.96, 5.24, 8.57], [8.94, 9.19, 2.24], [9.71, 2.11, 4.93], [6.52, 1.33, 4.42], [4.39, 3.39, 2.07], [0.58, 4.27, 2.74], [7.37, 0.82, 10.26], [1.98, 1.45, 3.55], [1.94, 10.17, 8.84], [5.44, 4.55, 5.73]], "Mg": [[4.64, 1.48, 9.57], [2.22, 2.47, 10.41], [5.85, 10.0, 1.71], [0.65, 7.48, 3.32], [9.65, 6.8, 0.23], [3.38, 7.69, 6.91]], "O": [[8.9, 4.1, 8.84], [1.03, 3.12, 4.48], [2.69, 9.12, 10.52], [2.28, 7.32, 1.91], [7.89, 2.99, 4.65], [6.22, 2.61, 2.68], [1.33, 2.42, 1.82], [5.5, 8.15, 1.18], [0.38, 0.61, 4.57], [6.79, 10.39, 5.88], [10.59, 8.18, 1.52], [3.8, 9.4, 8.35], [3.59, 2.5, 3.56], [0.4, 2.94, 9.94], [7.35, 8.47, 3.47], [7.68, 10.48, 1.3], [4.33, 3.69, 7.37], [7.21, 4.84, 6.73], [5.32, 10.65, 3.45], [9.98, 3.93, 6.16], [5.3, 2.52, 5.47], [2.57, 4.66, 2.02], [9.98, 8.75, 4.11], [2.78, 4.36, 9.93], [5.46, 10.52, 10.42], [4.0, 2.28, 0.57], [8.77, 6.98, 8.83], [0.78, 0.37, 7.37], [1.29, 5.77, 4.0], [9.7, 9.12, 6.62], [2.86, 0.46, 5.37], [2.1, 8.39, 4.62], [0.12, 5.34, 1.13], [9.39, 5.11, 3.56], [9.29, 1.57, 6.9], [7.5, 10.36, 8.54], [4.91, 5.42, 2.21], [8.16, 7.54, 1.31], [2.84, 1.4, 8.72], [3.58, 5.05, 4.97], [3.63, 6.76, 9.9], [8.27, 2.63, 0.75], [6.01, 8.18, 8.66], [4.7, 7.66, 3.59], [7.8, 7.3, 6.1], [9.33, 1.1, 9.67], [10.47, 6.31, 6.3], [7.36, 5.08, 1.23], [0.7, 6.64, 9.66], [8.43, 0.45, 4.2], [2.39, 5.94, 7.33], [6.04, 5.31, 9.27], [4.63, 8.94, 6.0], [6.36, 2.44, 9.66], [6.83, 5.37, 4.09], [9.72, 2.72, 2.75], [5.01, 1.05, 7.63], [2.55, 10.3, 2.71], [1.61, 8.58, 7.3], [1.26, 0.52, 10.6], [5.02, 6.26, 7.0], [10.6, 9.24, 9.18], [1.6, 3.2, 7.12], [10.34, 0.03, 1.84]]}}, "density": {"method": "The volume that VASP's r²SCAN+rVV10 gave after the learned potential's quench.", "known_error": "It was 4% from the measured density (root mean square) in 45 oxide glasses and dense films.", "g_per_cm3": 8.71}, "thermal_conductivity": {"method": "Calculated by the harmonic theory of Allen and Feldman, in r²SCAN+rVV10 without spin, by our plane-wave PAW DFT code. That relaxed the cell's atoms again at its volume, to 0.003 eV/Å, and found its force constants by perturbation theory, at 500 eV and Γ. They were interpolated to 4×4×4 wavevectors, with the long-ranged forces of the Born charges. A mode's diffusivity sums its couplings to the others by the heat flux, and we gave that sum's delta function a Gaussian's standard deviation of 1.2 meV, which is four spacings of the lower half of the modes. The modes have Bose–Einstein statistics, and the structure is frozen at every temperature. Anharmonicity, the long free paths of sound waves, any electrons' heat and a film's interfaces are left out.", "known_error": "It usually reads low, and it failed its check on films. For about 55 bulk oxide glasses at room temperature, it gave a median 0.8 of the measured value, and 0.65 to 1.1 for eight in ten. About a quarter of those were measured as diffusivities, which we multiplied by our own heat capacities. For 19 oxide and nitride films the median was 0.8 too, but that range was 0.5 to 1.6, and it predicted the changes between one laboratory's films no better than assuming none. In–Zn and In–Ga–Zn oxides read 0.45 to 0.75, and no oxide of Hf or Zr could be checked. Other temperatures are nearly unchecked, and the cold values can be much lower still, as Si₃N₄'s was at 100 K.", "at_300_k_w_per_m_k": 0.851, "along_x_y_and_z_at_300_k_w_per_m_k": [0.891, 0.812, 0.849], "by_temperature_w_per_m_k": {"100 K": 0.405, "150 K": 0.568, "200 K": 0.693, "250 K": 0.785, "300 K": 0.851, "400 K": 0.932, "500 K": 0.978, "600 K": 1.0}}, "dielectric_response": {"method": "Perturbation theory in r²SCAN+rVV10 by our DFT code, on a shifted 2×2×2 mesh, with the ions' part from the harmonic modes at Γ. One soft mode can dominate that part in a cell.", "known_error": "These weren't themselves checked against measurements. In 356 oxide cells both constants were a median 2% above those of a method in VASP, whose static constant erred by about 25% against measured oxides. That one was 1.6 to 1.8 times too high for five of nine films with much La or Zr, and only 0.4 to 0.6 of the four highest measured constants, those of Nb₂O₅, SrTa₂O₆, LaLuO₃ and a bismuth borate.", "electronic_dielectric_constant": 4.19, "static_dielectric_constant": 19.9, "mean_born_charges_e": {"Hf": 4.94, "Mg": 2.2, "O": -2.45}}, "notes_on_the_results": {"remarks": ["1 of the 6 melts showed Bragg peaks at first, and ended amorphous only when cooled again, faster."]}, "run_times": ["r²SCAN+rVV10 relaxation, perturbation theory with a field and Allen–Feldman sums in our DFT code (99 atoms): 888 s on 16 vCPUs (AMD EPYC)."]}